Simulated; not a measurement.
{"formula": "Ti2CrSi2", "space_group": "P4/mbm", "property": "magnetocrystalline anisotropy and orbital moments", "method": {"name": "r²SCAN with spin–orbit coupling, in the projected form, by second variation, summed by tetrahedra, without the spins' canting", "program": "dft", "known_error": "On 20 ferromagnetic metals in our tests, given their measured structures and orders, it had the measured easy direction for 16 and the anisotropy constant within a factor of two for 10, but another order can reverse its sign. r²SCAN has no unique form for spins that can tilt. On 60 random magnets with small cells, in the DFT code but with smearing, older PAW data and coarser k-meshes, the spin–orbit part in its multicollinear form, which we trust less, differed from the projected form's by a median of 21%, and had the other sign for 6."}, "notes": ["The anisotropy is for 0 K, and includes the dipolar energy. We haven't tested the orbital moments against measurements.", "The remaining notes are on the crystal's structure and ground state.", "r²SCAN puts the magnetic metals Cr, Fe and Co too low in energy beside many of their compounds, so one that has been made can seem unstable, most of all where that element is among its competing phases.", "r²SCAN can give a metal moments that are too large, or that the real one lacks, and can choose the wrong order."], "caution": "Some of these results are doubtful; see the notes after them.", "structure": {"cell": {"a": 6.355, "c": 3.531}, "sites": [["Ti", "4g", 0.1707, 0.6707, 0], ["Cr", "2b", 0, 0, 0.5], ["Si", "4h", 0.3685, 0.8685, 0.5]], "relaxed_in": "r²SCAN", "starting_structure": "a calculated one from the Alexandria database"}, "values": {"anisotropy_constant_MJ_per_m3": 0.0072, "anisotropy_energy_meV_per_magnetic_atom": 0.0032, "easy_axis": "c", "direction_is_clear_of_the_k_point_error": false, "spin_magnetisation_T": 0.09, "orbital_moments_μB": {"spins along c": {"Ti": -0.009, "Cr": -0.003}, "spins along a": {"Ti": -0.008, "Cr": -0.008}}}, "ground_state": {"method": "r²SCAN", "program": "dft", "energy_above_hull_meV_per_atom": 46, "magnetic_order": "ferromagnetic"}, "notes_on_the_results": {"notes": ["Spin–orbit coupling is added to the collinear state by second variation. In r²SCAN the spin moments within atomic spheres are Ti −0.43, Cr 1.74 μB. The magnetic atoms are taken to be those of Cr.", "The easy axis comes out as c. Spins at right angles to it, along a, cost 0.0032 meV per magnetic atom more, so K = 0.0072 MJ/m³, to within about 0.0081 from the k-points and how they are summed. K is too near its error, so which direction is easier isn't settled.", "In meV per magnetic atom, the energy along a less that along c is made of +0.0030 from spin–orbit coupling in second variation with smearing, −0.0045 from removing the smearing and +0.0046 from the dipolar fields between the atoms (without a sample's shape). Half the change in each element's spin–orbit energy is Ti −0.0151, Cr +0.0188, Si −0.0012. That splits what two elements cause together equally between them, and would add up to the first part if second order were exact. The shares leave out what removing the smearing adds, so they are at best a rough guide to which element causes the anisotropy.", "Orbital moments are means over a site's atoms, projected on orthogonalised (Löwdin) atomic orbitals, in second variation, and positive where parallel to the atom's spin.", "The anisotropy field 2|K|/M would be 0.194 T and the hardness 1.02, but no field, magnetic hardness or energy product is given as a value, since K's sign isn't settled.", "The elements' parts nearly cancel, so second variation may be far off a self-consistent result.", "The dipolar part is summed over the spin density of the run without spin–orbit coupling. It leaves out each atom's field on itself, taking an atom to be all the points that lie nearest to it. With touching spheres as the atoms, it would be +0.0048 meV per magnetic atom, in place of +0.0046.", "In its projected form, r²SCAN sees the spin density only along the direction that is being tested, so a tilt of the spins away from that direction has no exchange field. Symmetry lets the spins cant when they lie along some of these directions. The projected form leaves out the energy of that canting, which can exceed the whole anisotropy, and reverse its sign.", "The finest k-mesh has 2,592 points. The directions' energies are summed on it by tetrahedra, which have no smearing but converge more slowly with the k-mesh. The density, the spin and orbital moments and the elements' shares have a Gaussian smearing of 0.1 eV. The PAW data and the cutoff, of 528 eV, are the defaults of the DFT code."]}, "run_times": {"this_property": ["r²SCAN single point (10 atoms, 324 k-points, spin-polarised): 40 s on 4 vCPUs (Intel Xeon).", "NumPy and SciPy, dipolar sum over the spin density: 10 s on 4 vCPUs (Intel Xeon).", "r²SCAN single point with force-theorem magnetic anisotropy, continued from the converged state (10 atoms, 324 k-points, 2,592-point k-mesh for the non-self-consistent bands, spin-polarised): 5.5 min on 4 vCPUs (Intel Xeon).", "Together these used 25 vCPU-minutes."]}}